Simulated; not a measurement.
{"formula": "NdNiO2", "space_group": "P4/mmm", "property": "optical response and colour of a metal", "method": {"name": "r²SCAN+U (U = 2.4 eV on Ni)", "program": "our DFT code", "known_error": "In our tests on 21 metals, its reflectance near 633 nm missed the measured one by 4 percentage points in the median, but by 19 to 28 in copper, TiN and AuAl₂, and in an earlier test by 38 in VN."}, "notes": ["The spectrum is that of independent particles, without local fields or spin–orbit coupling. The free electrons' damping isn't calculated, but taken as 0.1 eV. The transitions between bands are smeared by 0.1 eV, and their lifetimes, which would smooth peaks and dips, are left out.", "A reflectance is a flat surface's at normal incidence, and the colour is that of its mirror reflection in daylight. They and ε are means over polarisations. The film is free-standing and has that mean ε, and the sunlight is AM1.5G. The sphere is far smaller than the wavelength, and a value for a range is a mean over photon energy. The dip is the lowest clear local minimum from 390 to 750 nm, and its place is only rough.", "These are the figures of the magnetic order that is given, and can change much with that order. The plasma energy and colour can be far off if the moments are false. The 4f electrons of Nd are held in the core, so every transition from or to them is missing.", "The lowest plasmon is taken as the first energy at which ε₁ rises through zero with an ε₂ under 2, or under 5 if that zero is sharp. The strongest peak of energy loss can lie far higher. Over 8 eV ε₁ often grazes zero, so the plasmon can be many eV wide, and another zero could have counted. Its energy hasn't been tested against measurement.", "The remaining notes are on the crystal's structure and ground state.", "Nd is calculated as trivalent, with its 4f electrons held in the core, so their moment and levels are left out. Its PAW file is pslibrary's, regenerated with an added f projector that was set by agreement with VASP.", "r²SCAN+U can choose the wrong magnetic order, or give one to a crystal that really has none."], "caution": "The crystal's structure or ground state is in some doubt; see the notes after the results.", "values": {"unscreened_plasma_energy_of_free_electrons_eV": 1.99, "least_unscreened_plasma_energy_over_polarisations_eV": 1.27, "polarisation_of_plasmon_and_onset": "along c", "lowest_plasmon_eV": 12.32, "interband_onset_eV": null, "reflectance_percent": {"450 nm": 22, "550 nm": 19, "633 nm": 16, "650 nm": 16}, "permittivity_at_633_nm": {"ε1": 4.9, "ε2": 1.8}, "dip_in_reflectance": {"wavelength_nm": 680, "reflectance_percent": 16}, "interband_ε2": {"0.5 eV": 8.3, "0.75 eV": 5.8, "1 eV": 4.4, "1.25 eV": 3.3, "1.5 eV": 2.4, "2 eV": 1.8, "3 eV": 3.1, "5 eV": 3.9}, "colour_CIELAB": {"L*": 50, "a*": -3, "b*": -6, "C*": 7}, "sunlight_absorbed_by_an_opaque_piece_percent": 77, "daylight_through_a_10_nm_film_percent": 76, "width_of_hyperbolic_range_eV": 0.0, "absorption_of_a_small_sphere_in_water_um2_per_um3": {"400 to 700 nm": 9.3, "700 to 1350 nm": 9.5}, "mean_interband_ε2_from_800_to_2500_nm": 4.5}, "structure": {"cell": {"a": 3.948, "c": 3.251}, "sites": [["Nd", "1a", 0, 0, 0], ["Ni", "1d", 0.5, 0.5, 0.5], ["O", "2e", 0, 0.5, 0.5]], "relaxed_in": "r²SCAN+U (U = 2.4 eV on Ni)", "starting_structure": "a measured one from the Crystallography Open Database"}, "ground_state": {"method": "r²SCAN+U", "program": "our DFT code", "energy_above_hull_meV_per_atom": 254, "magnetic_order_without_4f_moments": "antiferromagnetic"}, "notes_on_the_results": {"notes": ["The free electrons' plasma energy is 1.99 eV (1.3 across c and 2.9 along c). The plasmon is given for light polarised along c, where the crystal conducts best. That polarisation's ε₁ first rises through zero at 1.60 eV, but with an ε₂ of 3.1 that is too damped to count as a plasmon. With such a loss a zero counts only if its width is under a fifth of its energy, and this one's width is 0.67 eV. The lowest zero that is sharp, or has little loss, is the plasmon at 12.32 eV.", "Up to 8 eV, the mean ε₂ of the transitions between bands has local peaks of 4.0 at 2.8 eV and 5.0 at 4.7 eV. For light polarised along c, the ε₂ of the transitions between bands is already over 1 at 0.3 eV, the lowest energy that is looked at, so no onset is given. A clear window, in which it stays under 1 just above the plasmon, is looked for only where the plasmon lies under 5 eV.", "At 633 nm, depending on the polarisation, it reflects 18% across c and 12% along c, a contrast of 6 points.", "Between 0.5 and 5 eV, a small sphere of it in water absorbs with its most prominent peak at 3.32 eV, where its cross-section for each volume is 16 μm² per μm³ and ε is 2.3 + 3.6i for the polarisation that absorbs most. By 5 eV that cross-section has risen further, to 26. The sphere's plasmon needs ε₁ near −3.5 and a small ε₂.", "From 0.47 eV to 1.60 eV, ε₁ is negative for one polarisation and positive for another. But to count as hyperbolic it has to be larger in size than ε₂ in both, and no such range is 0.05 eV wide. Within that stretch it comes nearest at 0.80 eV, where ε is 3.1 + 3.9i across c and −8.1 + 11i along c.", "The remaining notes are on the crystal's structure and ground state.", "The lowest calculated mixture of competing phases rests on the fitted energy of Ni, with which that metal's compounds are usually off by 0.1 eV for each of its atoms, and seldom by over 0.3. Alloys and other metal-rich compounds of Ni are left out in r²SCAN+U, and one of them might lower the mixture.", "The crystal comes out as a metal with its U, which suits insulators: a U favours moments, and an order of charges or orbitals that would open a gap can be missed."]}, "run_times": {"this_property": ["Our DFT code, r²SCAN+U single point with independent-particle optics (8 atoms, 882 k-points, 53 empty bands, spin-polarised): 33 min on 4 vCPUs (AMD EPYC)."]}}